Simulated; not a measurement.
{"material": "amorphous Sb₄₀Ge₆Te₅₄", "nominal_atomic_percent": {"Ge": 6.0, "Sb": 40.0, "Te": 54.0}, "how_its_cells_were_made": "A learned potential (a NEP) cooled 6 melts of about 100 atoms (starting temperature 1200 K) at 2.1 to 6.3 K/ps, under 0.3 GPa, and another, PET-MAD, annealed them. VASP, in r²SCAN+rVV10 without spin, then relaxed each glass's atoms and volume at 0 K. The melts were cooled under a load, which was chosen to bring six trial glasses near their measured densities. So fast a quench leaves more disorder than a real glass has, and the composition may really crystallise or unmix.", "cell": "Number 2 of 3. One cell's values scatter about the glass's.", "atoms_in_the_cell": {"Ge": 6, "Sb": 40, "Te": 54}, "structure": {"method": "A learned potential's quench, last relaxed in r²SCAN+rVV10 by our DFT code.", "cubic_cell_side_angstrom": 15.189, "positions_angstrom": {"Ge": [[7.68, 14.25, 6.69], [11.33, 14.96, 5.6], [8.7, 11.23, 1.13], [14.87, 1.18, 5.02], [5.24, 14.44, 6.07], [13.97, 12.37, 4.96]], "Sb": [[5.48, 7.58, 4.68], [12.24, 2.65, 0.93], [9.84, 7.33, 4.06], [0.6, 7.96, 9.31], [1.82, 13.41, 12.01], [6.77, 3.33, 7.83], [9.84, 6.38, 6.87], [5.83, 3.03, 11.97], [6.25, 7.9, 0.44], [3.15, 11.46, 4.49], [10.08, 9.65, 12.67], [3.93, 9.72, 12.21], [8.23, 3.38, 2.62], [8.1, 14.69, 2.65], [2.72, 11.27, 8.71], [3.71, 1.06, 12.32], [9.31, 2.82, 11.87], [4.61, 0.08, 1.16], [13.46, 0.83, 12.39], [1.79, 8.92, 0.33], [11.47, 12.98, 14.3], [2.44, 3.07, 3.12], [7.45, 7.29, 10.86], [2.57, 2.03, 7.55], [0.22, 8.02, 3.43], [12.41, 6.49, 14.45], [13.57, 7.68, 5.7], [12.25, 9.59, 1.55], [9.45, 10.53, 7.91], [1.13, 5.35, 13.79], [0.49, 0.61, 0.87], [4.48, 5.48, 11.19], [13.24, 4.7, 8.67], [14.89, 9.83, 7.14], [5.69, 3.87, 14.69], [10.26, 14.9, 9.43], [2.2, 0.32, 5.25], [5.62, 5.77, 2.43], [14.31, 13.87, 8.8], [10.32, 6.83, 11.68]], "Te": [[0.39, 11.4, 10.61], [11.78, 4.32, 6.29], [3.86, 7.29, 14.12], [2.79, 5.75, 2.31], [8.15, 0.35, 11.21], [9.11, 13.1, 4.78], [2.01, 9.13, 5.66], [12.15, 7.27, 9.52], [10.39, 4.64, 0.16], [7.55, 5.94, 14.06], [11.19, 12.34, 1.92], [1.05, 13.23, 6.42], [4.68, 5.25, 8.41], [3.39, 8.5, 9.01], [15.01, 10.63, 2.36], [13.61, 14.67, 3.44], [8.68, 4.54, 9.52], [2.25, 13.9, 1.92], [0.88, 0.4, 10.32], [7.95, 12.75, 8.89], [11.64, 2.23, 10.3], [12.68, 10.39, 13.59], [9.57, 8.67, 0.51], [6.77, 9.73, 12.35], [14.93, 3.56, 3.91], [11.56, 9.55, 4.48], [0.07, 8.01, 13.4], [14.7, 13.94, 14.24], [5.89, 12.96, 2.18], [7.68, 5.02, 5.64], [7.63, 1.93, 0.16], [7.48, 8.51, 8.3], [12.43, 13.64, 11.24], [13.56, 1.23, 7.3], [9.2, 1.19, 7.05], [2.42, 2.23, 14.56], [5.12, 11.69, 6.53], [11.21, 10.6, 10.09], [4.34, 12.38, 10.74], [13.12, 6.61, 2.03], [7.74, 9.19, 4.35], [13.75, 4.23, 13.39], [1.72, 4.73, 11.11], [3.01, 11.26, 14.47], [10.61, 1.92, 3.17], [11.08, 1.0, 14.11], [8.72, 12.51, 13.91], [4.76, 0.47, 8.45], [5.24, 14.33, 13.73], [3.74, 3.75, 5.56], [6.58, 1.46, 4.04], [12.01, 12.71, 7.0], [4.26, 9.42, 2.8], [0.43, 5.88, 7.38]]}}, "density": {"method": "The volume that VASP's r²SCAN+rVV10 gave after the learned potential's quench.", "known_error": "It was about 4% under the measured density in 32 chalcogenide glasses and films.", "g_per_cm3": 5.78}, "thermal_conductivity": {"method": "Calculated by the harmonic theory of Allen and Feldman, in r²SCAN+rVV10 without spin, by our plane-wave PAW DFT code. That relaxed the cell's atoms again at its volume, to 0.003 eV/Å, and found its force constants by perturbation theory, at 300 eV and Γ. They were interpolated to 4×4×4 wavevectors, with the long-ranged forces of the Born charges. A mode's diffusivity sums its couplings to the others by the heat flux, and we gave that sum's delta function a Gaussian's standard deviation of 0.26 meV, which is four spacings of the lower half of the modes. The modes have Bose–Einstein statistics, and the structure is frozen at every temperature. Anharmonicity, the long free paths of sound waves, any electrons' heat and a film's interfaces are left out.", "known_error": "It usually reads low, and it failed its check on changes. For about 35 chalcogenide glasses and films at room temperature, it gave a median of about 0.75 of the measured value, and 0.6 to 1.15 for eight in ten. Most bulk selenides read about 0.7, as did Ge₂Sb₂Te₅, the best-measured film, while one laboratory's films and two Te-rich glasses mostly read high. It followed the changes among bulk Ge–Ga–Se glasses, but among like tellurides it did worse than assuming none. Other temperatures are unchecked, and many such glasses soften or crystallise below 600 K.", "cautions": ["Some of these results are doubtful; see the notes after them."], "at_300_k_w_per_m_k": 0.156, "along_x_y_and_z_at_300_k_w_per_m_k": [0.164, 0.146, 0.16], "by_temperature_w_per_m_k": {"100 K": 0.146, "150 K": 0.152, "200 K": 0.155, "250 K": 0.156, "300 K": 0.156, "400 K": 0.157, "500 K": 0.157, "600 K": 0.158}, "notes_on_the_results": {"cautions": ["In this cell, some interpolated modes away from Γ are imaginary, and are left out."]}}, "dielectric_response": {"method": "Perturbation theory in r²SCAN+rVV10 by our DFT code, on one shifted k-point, with the ions' part from the harmonic modes at Γ. One soft mode can dominate that part in a cell.", "known_error": "These weren't checked against measurements, and defect levels in a quenched cell's gap can inflate them. In 99 chalcogenide cells the electronic constant was a median 6% above that of a method in VASP, and the static one 9%. In this cell, the program warned that the k-points may be too few for this response.", "electronic_dielectric_constant": 18.5, "static_dielectric_constant": 39.7, "mean_born_charges_e": {"Ge": 2.33, "Sb": 2.65, "Te": -2.22}}, "notes_on_the_results": {"remarks": ["3 of the 6 melts showed Bragg peaks at first, and ended amorphous only when cooled again, faster.", "3 of the 6 melts ended with crystallites or stacked layers, and are left out."]}, "run_times": ["r²SCAN+rVV10 relaxation, perturbation theory with a field and Allen–Feldman sums in our DFT code (100 atoms): 3,084 s on 16 vCPUs (AMD EPYC)."]}